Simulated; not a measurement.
{"formula": "Sr6Ca2Mg", "space_group": "P4_2/mnm", "property": "orbital make-up of the electronic states", "method": {"name": "r²SCAN, with Löwdin's projections of the states", "program": "our DFT code", "known_error": "In our tests on 61 crystals, our DFT code and VASP agreed within 0.05 eV on a centre and 1 point on a share nine times in ten, but another choice of orbitals often changes a share by 10 to 60% of itself, and typically moves a centre by 0.1 eV, or by 0.3 for an early metal's d and 0.7 for a metal's p."}, "notes": ["Our DFT code projects the states on free atoms' orbitals, made orthogonal by Löwdin's method, and our own script averages over energy, so counts and shares are approximate.", "Densities of states are of both spins, and are converged to about 5%, except beside narrow peaks and in dips. Those at the Fermi level are averaged over about 0.1 eV, so beside a steep edge they take in its tail.", "The rest of the states lies in shells that aren't named, such as most elements' outer s, or in no orbital, as between the atoms. Most metals' empty p shells aren't projected on, so their neighbours' counts and shares take in part of that weight.", "The empty d shells of Sr and Ca are projected on for the shares, and not for the counts.", "The d shells of Sr and Ca are wide enough to take in part of the neighbours' states, so their weight at the Fermi level can be too high."], "caution": "The crystal's structure or ground state is in some doubt; see the notes after the results.", "values": {"states_at_the_fermi_level_per_eV_per_atom": 1.16, "mean_states_per_eV_per_atom_in_ranges_from_the_fermi_level": {"−1.5 to 0 eV": 0.8, "−0.3 to 0 eV": 1.11, "0 to 0.3 eV": 1.21, "0 to 1.5 eV": 1.49}, "shares_at_the_fermi_level_percent": {"Sr 4d": 61, "Ca 3d": 13, "the rest": 26}, "states_at_the_fermi_level_per_eV_per_atom_of_its_element": {"Sr 4d": 1.07, "Ca 3d": 0.66}}, "structure": {"cell": {"a": 12.012, "c": 6.114}, "sites": [["Sr", "4f", 0.3707, 0.3707, 0], ["Sr", "8i", 0.0232, 0.3188, 0], ["Ca", "4g", 0.3087, 0.6913, 0], ["Mg", "2a", 0, 0, 0]], "relaxed_in": "r²SCAN", "starting_structure": "a calculated one from the Alexandria database"}, "ground_state": {"method": "r²SCAN", "program": "our DFT code", "energy_above_hull_meV_per_atom": 55, "magnetic_order": "ferromagnetic", "kind_of_order_is_decided_in_this_method": false}, "notes_on_the_results": {"notes": ["This analysis names no shell of its elements.", "Within 1.5 eV of the Fermi level the density of states, per eV and atom and averaged over about 0.1 eV, is highest (1.90) at +1.15 eV. Within 1.5 eV of the Fermi level it is lowest (0.52) at −1.20 eV.", "The remaining notes are on the crystal's structure and ground state.", "The magnetic order is undecided, since no order with opposed spins was tried. DFT often gives a metal weak moments that the real one lacks, so this one's may not be real."]}, "run_times": {"this_property": ["Our DFT code, r²SCAN single point with density of states, 2 runs (18 atoms, 396-point k-mesh for the density of states, spin-polarised): 3.8 min (54 k-points) and 5.7 min (225 k-points) on 16 vCPUs (AMD EPYC)."]}}